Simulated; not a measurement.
{"material": "amorphous Mo₇₅Si₂₅", "family": "amorphous metals", "design": {"base": "Mo", "second": "Si", "second_percent": 25, "third": null, "third_percent": 0, "fourth": null, "fourth_percent": 0}, "nominal_atomic_percent": {"Mo": 75.0, "Si": 25.0}, "method": "One cell of this glass, which learned potentials quenched from the melt and DFT then relaxed. One cell's values scatter about the glass's. So fast a quench leaves more disorder than a real glass has, and the composition may really crystallise or unmix. VASP then calculated the cells in r²SCAN at one k-point, without spin. A cell counts as relaxed if no force is over 0.15 eV/Å. A learned potential proposes how the ions follow a strain, and directions in which it slides are pinned. That can leave one cell's modulus a fifth too high. The moduli are Voigt's averages, an upper bound. Neighbours are counted within the mean of their solid-angle shells, and their means are over the atoms. The mean bond length averages each kind of bond's median. The formation energy is from the elements' crystals and molecules, whose runs had their own cutoff and k-meshes, with no correction.", "check_against_measurements": {"summary": "Against measurements on amorphous metals, this method's mean error, and its root-mean-square error in a change, were: density 3% high and 9% (31 cases); Young's modulus 9% low and 17% (58 cases, and 2 with no value). Over amorphous materials of all sorts, they were 1% high and 2% for 50 bond lengths, and 1% high and 13% for 53 coordination numbers. No formation energy or thermal conductivity was compared. Magnetisations were compared almost only for alloys rich in Fe, Co and Ni. The spins start parallel, so a dilute alloy can keep a moment here and really be no ferromagnet, as Co₄₅Y₅₅ did, with 0.12 T.", "properties": {"density": {"bar": "missed, with an error in a change of 9%, against a bar of 5.5% and 80% for predicting no change", "least_change_taken_as_resolved": "10%"}, "Young's modulus": {"bar": "missed, with an error in a change of 17% (20% among films), against a bar of 11% and 81% for predicting no change", "least_change_taken_as_resolved": "22%"}}}, "caution": "Some of these results are doubtful; see the notes after them.", "atoms_in_the_cell": {"Mo": 75, "Si": 25}, "density_g_per_cm3": 8.675, "mean_coordination": 12.56, "mean_bond_length_angstrom": 2.811, "formation_energy_ev_per_atom": -0.006, "failures": ["It gave no elastic constants. The learned potential, which proposes the ions' moves, kept sliding into other minima."], "structure_from_the_learned_potential": {"cubic_cell_side_angstrom": 11.487, "positions_angstrom": {"Mo": [[3.502, 8.33, 5.184], [1.552, 6.167, 5.634], [2.04, 3.798, 10.86], [3.325, 5.162, 1.544], [8.421, 9.019, 6.459], [10.6, 4.563, 4.852], [1.662, 4.402, 3.767], [2.185, 7.145, 2.794], [11.085, 6.686, 3.263], [2.657, 10.156, 3.365], [2.588, 1.444, 4.662], [9.537, 1.537, 4.488], [2.489, 2.417, 8.673], [4.118, 3.324, 3.653], [7.425, 4.187, 1.603], [5.561, 5.964, 2.688], [11.48, 7.572, 0.526], [7.606, 2.414, 6.389], [1.996, 9.205, 10.134], [7.195, 8.744, 3.514], [10.366, 3.806, 2.295], [3.984, 9.694, 7.704], [3.93, 10.69, 0.589], [6.606, 9.602, 0.488], [0.904, 10.913, 8.397], [3.995, 1.897, 10.799], [10.532, 7.25, 5.851], [4.255, 6.5, 7.047], [9.363, 0.405, 7.335], [5.75, 0.163, 9.801], [6.159, 6.888, 5.105], [8.923, 2.697, 11.174], [2.005, 6.457, 11.018], [10.707, 0.872, 1.514], [10.973, 5.404, 7.608], [0.416, 1.068, 6.496], [7.696, 11.13, 4.949], [6.527, 1.721, 3.518], [0.053, 9.464, 2.385], [0.179, 11.218, 4.172], [4.623, 11.037, 4.843], [6.378, 3.18, 10.455], [9.01, 8.063, 10.649], [8.719, 3.771, 8.655], [4.788, 8.547, 2.731], [8.473, 5.369, 6.261], [11.377, 2.988, 8.963], [6.127, 7.234, 9.8], [6.004, 4.294, 5.261], [5.447, 2.568, 8.106], [8.526, 11.022, 11.087], [1.857, 5.335, 8.524], [10.952, 9.918, 6.338], [10.292, 0.863, 9.875], [1.102, 3.481, 6.408], [4.913, 3.198, 1.262], [11.167, 10.03, 11.139], [4.205, 4.75, 9.575], [7.966, 5.388, 10.564], [1.567, 8.148, 7.349], [10.777, 5.222, 10.52], [7.163, 7.098, 1.062], [6.497, 1.096, 0.828], [8.435, 6.188, 3.579], [6.391, 5.004, 7.916], [1.407, 0.911, 10.806], [8.642, 10.977, 2.404], [9.231, 8.5, 1.696], [1.861, 2.602, 1.786], [3.463, 0.775, 7.119], [4.275, 7.605, 0.329], [7.245, 9.543, 8.945], [8.915, 6.851, 8.45], [6.434, 11.486, 7.134], [3.594, 3.953, 6.463]], "Si": [[10.079, 2.966, 6.696], [11.363, 2.846, 0.089], [8.221, 3.68, 4.063], [0.957, 8.551, 4.667], [8.584, 1.983, 2.092], [3.969, 0.974, 2.425], [2.088, 10.456, 5.961], [2.209, 8.95, 1.096], [5.912, 9.253, 5.908], [6.71, 7.461, 7.432], [1.529, 11.455, 1.579], [3.245, 11.328, 9.535], [9.863, 9.787, 8.847], [5.968, 10.85, 2.639], [0.76, 5.165, 1.37], [5.597, 5.384, 0.133], [5.161, 1.905, 5.647], [11.472, 7.538, 9.367], [9.479, 5.946, 1.16], [3.821, 5.792, 4.514], [0.311, 2.281, 3.889], [9.676, 9.056, 4.167], [3.492, 7.394, 9.197], [7.765, 1.373, 9.076], [4.806, 9.365, 10.095]]}}, "structure_relaxed_by_dft": {"cubic_cell_side_angstrom": 11.477, "positions_angstrom": {"Mo": [[3.479, 8.333, 5.188], [1.505, 6.193, 5.636], [2.036, 3.797, 10.883], [3.274, 5.161, 1.533], [8.415, 8.944, 6.501], [10.563, 4.618, 4.831], [1.579, 4.43, 3.742], [2.187, 7.134, 2.795], [11.051, 6.704, 3.232], [2.657, 10.134, 3.402], [2.553, 1.357, 4.595], [9.519, 1.549, 4.48], [2.519, 2.444, 8.692], [4.052, 3.287, 3.608], [7.401, 4.21, 1.658], [5.435, 6.056, 2.678], [11.455, 7.591, 0.508], [7.592, 2.385, 6.381], [2.012, 9.234, 10.183], [7.205, 8.683, 3.536], [10.343, 3.815, 2.263], [3.934, 9.745, 7.708], [3.955, 10.679, 0.588], [6.559, 9.583, 0.502], [0.876, 11.004, 8.452], [4.013, 1.868, 10.849], [10.5, 7.226, 5.883], [4.213, 6.469, 7.092], [9.41, 0.442, 7.387], [5.78, 0.131, 9.77], [6.119, 6.871, 5.105], [8.898, 2.724, 11.173], [1.967, 6.5, 10.934], [10.737, 0.93, 1.491], [10.988, 5.333, 7.61], [0.428, 1.066, 6.463], [7.928, 11.009, 4.998], [6.539, 1.701, 3.559], [0.07, 9.5, 2.354], [0.099, 11.184, 4.192], [4.731, 11.01, 4.826], [6.355, 3.134, 10.486], [9.067, 8.074, 10.595], [8.778, 3.727, 8.606], [4.786, 8.608, 2.678], [8.411, 5.333, 6.272], [11.409, 2.904, 8.894], [6.114, 7.206, 9.79], [6.084, 4.294, 4.962], [5.352, 2.557, 8.159], [8.456, 11.048, 11.104], [1.872, 5.289, 8.5], [10.903, 9.925, 6.344], [10.258, 0.877, 9.898], [1.192, 3.464, 6.329], [4.9, 3.217, 1.296], [11.122, 10.085, 11.193], [4.192, 4.807, 9.622], [7.977, 5.364, 10.545], [1.548, 8.178, 7.398], [10.751, 5.195, 10.499], [7.155, 7.09, 1.072], [6.505, 1.075, 0.883], [8.359, 6.199, 3.555], [6.346, 4.911, 7.901], [1.445, 0.881, 10.84], [8.678, 10.974, 2.378], [9.207, 8.489, 1.687], [1.802, 2.605, 1.779], [3.416, 0.829, 7.06], [4.282, 7.576, 0.314], [7.216, 9.456, 8.895], [8.908, 6.773, 8.455], [6.416, 0.094, 7.058], [3.648, 4.038, 6.507]], "Si": [[10.111, 2.95, 6.633], [11.34, 2.837, 0.018], [8.287, 3.665, 4.021], [0.905, 8.539, 4.659], [8.577, 1.991, 2.091], [4.015, 0.95, 2.413], [2.057, 10.434, 5.975], [2.238, 8.943, 1.129], [5.886, 9.221, 5.992], [6.699, 7.352, 7.423], [1.597, 0.044, 1.671], [3.27, 11.346, 9.511], [9.856, 9.835, 8.86], [6.091, 10.829, 2.701], [0.73, 5.201, 1.355], [5.61, 5.364, 0.146], [5.134, 1.958, 5.623], [11.448, 7.491, 9.334], [9.469, 5.941, 1.14], [3.762, 5.76, 4.521], [0.302, 2.268, 3.874], [9.725, 8.987, 4.147], [3.489, 7.441, 9.181], [7.742, 1.396, 9.047], [4.797, 9.361, 10.068]]}}, "notes_on_the_results": {"known_limit": "This method's moduli of metallic glasses are probably too high for r²SCAN, because DFT's stresses are taken along the ions' moves that a learned potential proposes. "}, "run_times": ["melt and quench on the learned potential PET-MAD-S 1.6 (with VASP's single points, to correct its pressure), 6 runs (100 atoms): 6,783 to 8,007 s each on 4 vCPUs (AMD EPYC).", "r²SCAN relaxation in VASP, 6 runs (100 atoms): 1,071 to 1,689 s each on 16 vCPUs (AMD EPYC, Intel Xeon).", "r²SCAN elastic constants in VASP, 4 runs (100 atoms): 1,524 to 2,049 s each on 16 vCPUs (AMD EPYC).", "r²SCAN elastic constants in VASP, with no result, 2 runs: 402 to 1,948 s each on 16 vCPUs (AMD EPYC, Intel Xeon)."]}